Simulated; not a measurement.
{"material": "amorphous InGaZnO₄", "defect": "Cu in place of Ga", "method": "These results are calculated by density functional theory, in the hybrid HSE06 unless a key names another functional. The film is modelled by 6 periodic cells, with no surface, which were chosen from 8 for a low energy and a wide gap. First the learned potential PET-MAD-S 1.6 quenched them from the melt at about 60 K/ps, with springs to keep hot anions from pairing. r²SCAN then aged each by keeping whichever of over 100 local disturbances lowered it, and r²SCAN+rVV10 relaxed it to zero stress. Plain r²SCAN then relaxed its atoms once more. Each site is a random Ga atom of a cell. The film only relaxes about the defect, and isn't melted or annealed with it, so an impurity that was there during growth may be bonded otherwise. Our plane-wave PAW DFT code relaxed each charge at fixed volume and spin, first in r²SCAN (500 eV) from distorted starts and from the neighbouring charges' structures, and then in HSE06 (450 eV) from the best of those, and at some sites also from the bond that two holes make in the cell with nothing added, at the k-point (¼, ¼, ¼), with Γ too for the band edges. Spin–orbit coupling and zero-point motion are left out. Charged cells have Kumagai and Oba's correction, and vertical levels that of Gake et al., both in our own code, with the film's dielectric constants from perturbation theory in r²SCAN, at Γ in one to three of its cells. A carrier that is trapped away from the defect gets a point charge of its own, even in a neutral cell. Where such a neutral has one pair and no spin, the defect's point charge is shifted by the dipole of the ions' moves. With a distant carrier the correction is rough, and can be off by more than the error stated below.", "known_error": "In our tests, mostly on vacancies, H and main-group guests in oxides and nitrides, a site's thermodynamic level in HSE06 moved by 0.05 eV in VASP at the same structures (root mean square), by 0.2 in a cell four times as large, and by 0.2 with 60% more starts, which moved a mean of six sites by 0.1. Most hardly moved, and a few by 1 eV or more. Those starts moved HSE06's vertical levels by 0.4 eV, and formation energies in both HSE06 and r²SCAN by 0.2, apart from two sites in Si₃N₄. Where we compared them, HSE06's gaps of such cells lay from about 1.5 eV under measured ones (SiO₂ and AlN) to about 1 over (Nb₂O₅), so whether a level near an edge is in a real film's gap isn't settled.", "check_against_measurements": "In HSE06, eleven vertical levels in amorphous oxides were 0.9 eV from measured absorption, photoemission and detrapping energies (root mean square), which misses our bar of 0.6, though an absorption also has the attraction that these leave out. The error in a change was 1.2 eV, against 2.1 for predicting none. HSE06's thermodynamic levels in two silicate glasses failed against redox potentials in melts: under 80% of pairs were in order, and changes were worse than predicting none. A melt compensates each charge and these cells don't, and the errors follow the defect's charge, by about 1 eV for each unit.", "definitions": "A level is the Fermi level at which two relaxed charges are equal in energy, whatever barrier lies between them. A vertical level keeps the atoms of its first charge, and has no attraction between electron and hole. Each method's edges are its own highest filled and lowest empty levels of the same cell with nothing added. They can be tail states, and they and the film's own traps can lie on the miscoordinated atoms that a fast quench leaves. U is the level at which a charge gains an electron less that at which it loses one. It is given only at sites where every carrier is on or beside the defect, and the spin on the Cu changes in both steps with no bond between anions made or broken, so its mean needn't be the difference of the mean levels. A carrier counts as spread if under about half of it lies in a sphere of 15 atoms' volume. So small a cell can't hold a shallow, hydrogen-like state. A state with no unpaired electron is spin-restricted. Some vertical levels' final states were also tried with two unpaired electrons, of parallel or opposed spins, and the lowest that is on or beside the defect counts. Each method has its own state of each charge, which is the lowest that it found before any correction, except that one with a spread carrier has to be 0.7 eV lower to count, and one with a carrier trapped elsewhere 0.5 eV. Charges that weren't tried can be lower, as the film itself can trap further carriers. A bond is any contact within 0.45 Å of the covalent radii's sum that no third atom bridges at over 80°. But two cations, or two anions, that have two N or O neighbours in common count as bonded only if they share a filled orbital near the gap. Formation energies have the Fermi level at the method's own valence edge, and exchange atoms with fcc Cu and α-Ga. They leave out what the glass itself gained, where undoing the defect shows a gain. If the Cu held all the change, its formal valence would be the charge plus 3. An atom's spin or share is that in its Voronoi cell. Where a state lists contacts between the film's cations, two that have an N or O neighbour in common appear only if they share a filled orbital near the gap. A real bond can be missing from that list.", "charges_tried": ["+1", "0", "−1", "−2"], "site": "2 of 6", "place_angstrom": [8.39, 5.13, 3.94], "bonds_of_the_Ga_that_was_there_in_r2scan": "O at 1.83, O at 1.86, O at 1.88, O at 1.95, O at 2.25 Å", "the_host_cells_atoms_by_number_of_bonds_in_r2scan": {"Ga": {"4": 6, "5": 8, "6": 1}, "In": {"5": 10, "6": 5}, "O": {"3": 24, "4": 36}, "Zn": {"4": 9, "5": 6}}, "structure_before_relaxing_made_from_the_r2scan_host": {"lattice_angstrom": [[10.762, 0.066, 0.097], [0.063, 10.805, 0.177], [0.095, 0.18, 10.939]], "positions_angstrom": {"Ga1": [2.59, 1.94, 9.95], "Ga2": [9.46, 5.18, 1.3], "Ga3": [1.26, 4.55, 8.1], "Ga4": [6.29, 9.72, 11.12], "Ga5": [4.01, 0.73, 1.12], "Ga6": [6.74, 2.55, 2.58], "Ga7": [10.68, 6.8, 5.81], "Ga8": [8.2, 8.57, 4.91], "Ga9": [0.87, 7.82, 10.65], "Ga10": [3.27, 10.95, 4.59], "Ga11": [10.82, 9.31, 8.26], "Ga12": [5.03, 8.96, 6.16], "Ga13": [10.84, 10.17, 5.41], "Ga14": [7.65, 3.0, 7.92], "In15": [9.28, 6.02, 9.02], "In16": [0.11, 2.49, 3.29], "In17": [4.53, 4.32, 8.61], "In18": [1.58, 4.73, 0.12], "In19": [3.79, 6.86, 1.08], "In20": [5.02, 1.25, 7.4], "In21": [2.47, 7.81, 7.76], "In22": [6.45, 4.66, 0.59], "In23": [7.12, 6.26, 6.6], "In24": [5.58, 7.35, 9.18], "In25": [9.94, 1.98, 0.24], "In26": [10.5, 1.49, 8.12], "In27": [7.66, 9.73, 8.04], "In28": [9.11, 10.71, 2.88], "In29": [1.54, -0.77, 1.87], "O30": [0.79, 1.58, 9.8], "O31": [6.65, 2.2, 6.33], "O32": [8.01, 4.81, 7.81], "O33": [10.56, 5.55, 7.14], "O34": [3.7, 5.92, 4.23], "O35": [1.93, 3.27, 3.97], "O36": [2.5, 5.78, 7.56], "O37": [8.74, 2.41, 9.47], "O38": [5.19, 3.3, 3.35], "O39": [0.21, 6.23, 1.0], "O40": [3.24, 0.99, 2.78], "O41": [0.17, 4.73, 9.59], "O42": [0.91, 6.65, 4.17], "O43": [9.47, 10.35, 9.03], "O44": [1.7, 10.01, 4.28], "O45": [2.45, 6.85, 10.43], "O46": [6.78, 5.02, 4.88], "O47": [5.78, 6.3, 1.88], "O48": [5.98, 2.78, 8.81], "O49": [10.55, 3.63, 1.44], "O50": [3.52, 1.16, 5.84], "O51": [9.92, 0.97, 4.46], "O52": [4.34, 8.73, 8.19], "O53": [4.11, 3.74, 6.53], "O54": [4.89, 8.53, 10.82], "O55": [5.25, 6.01, 7.52], "O56": [10.02, 9.07, 4.0], "O57": [6.51, 7.97, 5.59], "O58": [0.98, 3.03, 7.03], "O59": [4.65, 9.75, 4.46], "O60": [8.87, 6.41, 2.65], "O61": [7.66, 8.47, 0.38], "O62": [3.41, 2.37, 0.53], "O63": [7.3, 1.08, 3.52], "O64": [8.87, 6.82, 5.34], "O65": [8.54, 0.46, 0.73], "O66": [9.07, 2.29, 6.86], "O67": [7.85, 4.05, 2.41], "O68": [2.81, 10.54, 0.41], "O69": [7.53, 7.61, 8.38], "O70": [5.66, 10.69, 1.51], "O71": [9.84, 4.11, 4.41], "O72": [6.04, 10.35, 6.89], "O73": [6.3, 2.59, 0.79], "O74": [10.92, 0.94, 1.97], "O75": [0.5, 8.24, 6.59], "O76": [1.64, 9.1, 9.21], "O77": [10.29, 7.79, 9.43], "O78": [2.63, 3.78, 9.35], "O79": [3.59, 0.92, 8.82], "O80": [8.37, 5.52, 10.86], "O81": [0.57, 10.71, 7.01], "O82": [2.87, 4.91, 1.76], "O83": [3.44, 7.96, 5.93], "O84": [5.09, 5.59, 10.27], "O85": [6.61, 10.75, 9.64], "O86": [8.71, 9.92, 6.14], "O87": [10.83, 8.96, 1.07], "O88": [7.55, 9.1, 3.23], "O89": [2.63, 8.15, 2.28], "Zn90": [9.31, 9.74, 10.92], "Zn91": [3.38, 3.04, 2.48], "Zn92": [2.5, 2.79, 5.85], "Zn93": [7.36, 7.53, 2.01], "Zn94": [2.01, 5.19, 3.55], "Zn95": [7.1, 1.61, 10.35], "Zn96": [2.75, 7.88, 4.16], "Zn97": [6.07, 10.35, 3.41], "Zn98": [5.56, 3.35, 5.28], "Zn99": [5.35, 5.39, 3.52], "Zn100": [10.04, 3.86, 6.28], "Zn101": [10.63, 7.55, 2.73], "Zn102": [8.13, 1.13, 5.47], "Zn103": [3.49, 9.87, 9.66], "Zn104": [3.84, 5.79, 6.11], "Cu105": [8.39, 5.13, 3.94]}}, "gap_in_hse06_ev": 2.61, "gap_in_r2scan_ev": 1.39, "levels": [{"charges": "+1/0", "above_valence_edge_in_hse06_ev": 1.38, "below_conduction_edge_in_hse06_ev": 1.24, "above_valence_edge_in_r2scan_ev": -0.18, "notes_on_hse06": ["Here a carrier lies mainly on the film's atoms beyond the defect's first neighbours at charge +1, in a trap that the film has anyway or that the defect made."]}, {"charges": "0/−1", "above_valence_edge_in_hse06_ev": 1.03, "below_conduction_edge_in_hse06_ev": 1.59, "above_valence_edge_in_r2scan_ev": 0.68}, {"charges": "−1/−2", "above_valence_edge_in_hse06_ev": 3.16, "below_conduction_edge_in_hse06_ev": -0.55, "above_valence_edge_in_r2scan_ev": 2.05, "notes_on_hse06": ["Here it lies above the conduction edge, so charge −2 is at best metastable."]}, {"charges": "+1/−1", "above_valence_edge_in_hse06_ev": 1.2, "below_conduction_edge_in_hse06_ev": 1.41, "above_valence_edge_in_r2scan_ev": 0.25, "notes_on_hse06": ["Here a carrier lies mainly on the film's atoms beyond the defect's first neighbours at charge +1, in a trap that the film has anyway or that the defect made."]}], "vertical_levels": [{"from_charge": "0", "to_charge": "−1", "above_valence_edge_in_hse06_ev": 1.86, "below_conduction_edge_in_hse06_ev": 0.75}, {"from_charge": "−1", "to_charge": "0", "above_valence_edge_in_hse06_ev": 0.28, "below_conduction_edge_in_hse06_ev": 2.33}, {"from_charge": "−2", "to_charge": "−1", "above_valence_edge_in_hse06_ev": 1.85, "below_conduction_edge_in_hse06_ev": 0.76}], "u_by_charge_in_hse06_ev": {"−1": 2.14}, "states_in_hse06": [{"charge": "+1", "unpaired_electrons": 1, "carriers": "some trapped elsewhere in the film", "lowest_of_the_charges_tried_at_fermi_levels": "below 1.20 eV", "formation_energy_in_r2scan_ev": 4.52, "correction_included_in_hse06_ev": 0.23, "bonds_of_the_added_Cu": "O at 1.93, O at 1.97, O at 1.99, O at 2.10, O at 2.11 Å", "new_bonds_between_anions": ["O52–O72 at 1.44 Å"], "atoms_with_most_spin": [{"atom": "Cu105", "spin": 0.76}], "trapped_pairs": [{"what": "two holes, in a new bond", "mainly_on": [{"atom": "O52", "from_the_added_atom_angstrom": 6.8, "bonds": "O at 1.44, Zn at 2.12, In at 2.23, In at 2.41 Å"}, {"atom": "O72", "from_the_added_atom_angstrom": 6.2, "bonds": "O at 1.44, Ga at 1.91, In at 2.35, In at 2.47 Å"}]}], "other_minima": [{"uncorrected_energy_over_this_in_hse06_ev": 0.71, "unpaired_electrons": 3}, {"uncorrected_energy_over_this_in_hse06_ev": 1.08, "unpaired_electrons": 1, "carriers": "on or beside the defect"}, {"uncorrected_energy_over_this_in_hse06_ev": 1.14, "unpaired_electrons": 1}, {"uncorrected_energy_over_this_in_hse06_ev": 1.13, "unpaired_electrons": 3}], "unpaired_electrons_tried_in_either_method": [1, 3], "starts": {"HSE06": 8, "r²SCAN": 20}, "largest_force_ev_per_angstrom": 0.029, "relaxed_positions_of_atoms_that_moved_over_0.15_angstrom": {"Ga1": [2.56, 2.07, 9.82], "Ga4": [6.19, 9.72, 11.0], "Ga6": [6.82, 2.7, 2.54], "Ga12": [5.06, 8.8, 5.66], "Ga13": [10.97, 10.26, 5.33], "Ga14": [7.75, 3.13, 8.19], "O31": [6.32, 1.56, 5.99], "O32": [7.82, 4.94, 8.09], "O33": [10.4, 5.48, 7.16], "O36": [2.32, 5.83, 7.29], "O40": [3.47, 1.15, 2.8], "O46": [6.72, 4.88, 5.08], "O48": [6.01, 2.74, 8.63], "O50": [3.31, 1.01, 5.94], "O52": [4.49, 8.95, 8.26], "O55": [5.13, 6.11, 7.53], "O57": [6.49, 7.79, 5.32], "O59": [4.81, 9.94, 4.3], "O60": [8.91, 6.57, 2.61], "O61": [7.54, 8.48, 0.28], "O62": [3.27, 2.41, 0.47], "O63": [7.43, 1.2, 3.35], "O66": [8.85, 2.4, 6.88], "O67": [7.87, 4.23, 2.41], "O70": [5.66, 10.82, 1.29], "O71": [9.98, 4.16, 4.31], "O72": [5.3, 9.7, 7.33], "O78": [2.68, 3.86, 9.21], "O83": [3.4, 8.16, 5.86], "O86": [8.25, 9.95, 6.14], "Zn95": [7.2, 1.52, 10.49], "Zn96": [2.64, 7.75, 4.16], "Zn97": [6.18, 10.54, 3.17], "Zn98": [5.66, 3.21, 5.29], "Zn100": [10.01, 3.81, 6.13], "Zn103": [3.34, 9.91, 9.75], "Zn104": [3.82, 5.57, 6.09], "Cu105": [8.3, 5.36, 3.99]}}, {"charge": "0", "unpaired_electrons": 2, "carriers": "on or beside the defect", "formation_energy_in_r2scan_ev": 4.34, "bonds_of_the_added_Cu": "O at 1.89, O at 1.90, O at 1.91, O at 1.93, O at 2.11 Å", "atoms_with_most_spin": [{"atom": "Cu105", "spin": 1.01}, {"atom": "O71", "spin": 0.31, "from_the_added_atom_angstrom": 1.9, "bonds": "Zn at 1.90, Cu at 1.91, In at 2.16 Å"}, {"atom": "O67", "spin": 0.22, "from_the_added_atom_angstrom": 1.9, "bonds": "Ga at 1.88, Cu at 1.93, Ga at 2.15, In at 2.49 Å"}, {"atom": "O60", "spin": 0.15, "from_the_added_atom_angstrom": 1.9, "bonds": "Cu at 1.89, Ga at 1.91, Zn at 1.99, Zn at 2.04 Å"}], "other_minima": [{"uncorrected_energy_over_this_in_hse06_ev": 0.21, "unpaired_electrons": 0}, {"uncorrected_energy_over_this_in_hse06_ev": 1.28, "unpaired_electrons": 0, "carriers": "some trapped elsewhere in the film"}, {"uncorrected_energy_over_this_in_hse06_ev": 1.65, "unpaired_electrons": 2, "carriers": "some away from the defect"}], "unpaired_electrons_tried_in_either_method": [0, 2], "starts": {"HSE06": 4, "r²SCAN": 14}, "largest_force_ev_per_angstrom": 0.03, "relaxed_positions_of_atoms_that_moved_over_0.15_angstrom": {"Ga1": [2.58, 2.08, 9.85], "Ga12": [5.09, 8.95, 5.92], "O32": [7.85, 4.82, 7.96], "O36": [2.29, 5.88, 7.35], "O46": [6.79, 4.93, 5.02], "O52": [4.18, 8.73, 8.4], "O54": [4.96, 8.45, 10.95], "O57": [6.51, 7.89, 5.47], "O59": [4.71, 9.8, 4.3], "O67": [7.92, 4.14, 2.52], "O68": [2.82, 10.42, 0.51], "O70": [5.68, 10.81, 1.39], "O71": [9.94, 4.22, 4.32], "O72": [5.94, 10.21, 6.93], "O73": [6.42, 2.7, 0.84], "Zn97": [6.13, 10.43, 3.26], "Zn103": [3.31, 9.9, 9.69], "Cu105": [8.37, 5.27, 4.02]}}, {"charge": "−1", "unpaired_electrons": 1, "carriers": "on or beside the defect", "lowest_of_the_charges_tried_at_fermi_levels": "above 1.20 eV", "formation_energy_in_r2scan_ev": 5.02, "correction_included_in_hse06_ev": 0.16, "bonds_of_the_added_Cu": "O at 1.94, O at 1.96, O at 1.98, O at 2.09, O at 2.11 Å", "atoms_with_most_spin": [{"atom": "Cu105", "spin": 0.75}], "unpaired_electrons_tried_in_either_method": [1], "starts": {"HSE06": 1, "r²SCAN": 11}, "largest_force_ev_per_angstrom": 0.031, "relaxed_positions_of_atoms_that_moved_over_0.15_angstrom": {"Ga1": [2.58, 2.07, 9.84], "Ga12": [5.08, 8.97, 5.93], "O32": [7.84, 4.82, 7.96], "O33": [10.43, 5.46, 7.14], "O36": [2.29, 5.87, 7.33], "O46": [6.7, 4.96, 5.05], "O52": [4.18, 8.72, 8.38], "O59": [4.73, 9.82, 4.3], "O67": [7.86, 4.2, 2.46], "O70": [5.68, 10.8, 1.39], "O71": [10.03, 4.15, 4.28], "O72": [5.92, 10.23, 6.95], "O83": [3.45, 8.14, 5.91], "Zn97": [6.14, 10.47, 3.26], "Zn100": [10.13, 3.8, 6.11], "Zn103": [3.32, 9.89, 9.67], "Cu105": [8.31, 5.34, 4.02]}}, {"charge": "−2", "unpaired_electrons": 0, "carriers": "on or beside the defect", "formation_energy_in_r2scan_ev": 7.08, "correction_included_in_hse06_ev": 0.54, "bonds_of_the_added_Cu": "O at 1.87, O at 1.89, O at 2.31 Å", "other_minima": [{"uncorrected_energy_over_this_in_hse06_ev": 0.5, "unpaired_electrons": 2, "carriers": "some away from the defect"}], "unpaired_electrons_tried_in_either_method": [0, 2], "starts": {"HSE06": 2, "r²SCAN": 14}, "largest_force_ev_per_angstrom": 0.02, "relaxed_positions_of_atoms_that_moved_over_0.15_angstrom": {"Ga2": [9.37, 5.13, 1.51], "Ga13": [10.87, 10.32, 5.33], "In16": [0.24, 2.46, 3.18], "O32": [7.94, 4.88, 7.93], "O40": [3.56, 1.11, 2.86], "O44": [1.72, 10.16, 4.2], "O46": [6.67, 5.07, 4.99], "O62": [3.23, 2.33, 0.56], "O64": [8.92, 7.15, 5.66], "O67": [7.92, 3.94, 2.17], "O71": [10.19, 4.16, 4.21], "O73": [6.12, 2.59, 0.76], "O75": [0.63, 8.19, 6.7], "O86": [8.6, 10.09, 6.14], "Zn100": [10.13, 3.86, 6.08], "Zn101": [10.51, 7.47, 2.81], "Cu105": [8.38, 4.65, 4.32]}}]}